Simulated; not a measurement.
{"formula": "RbF·H2O", "space_group": "Pnma", "property": "spin–orbit splittings at the band edges", "method": {"name": "r²SCAN with spin–orbit coupling", "program": "dft", "known_error": "In our tests on 11 semiconductors with no atom heavier than tellurium, r²SCAN's split-off energies were typically 5% under the measured ones (in Carrier and Wei, arXiv:cond-mat/0403409), while its gaps are usually too narrow, and its spin splittings have had only one test against measurement (Sakano et al., arXiv:1205.3005)."}, "notes": ["The bands, and so the gap, were made self-consistent with spin–orbit coupling, with no atom moved.", "The crystal has an inversion, which with time reversal keeps every level twofold, so no band's spins are split.", "Coordinates of k are in the reciprocal axes of the conventional cell.", "The remaining notes are on the crystal's structure and ground state.", "The gap in r²SCAN is typically 20 to 30% too narrow, by our tests."], "values": {"r²SCAN_gap_without_the_coupling_eV": 6.3, "r²SCAN_gap_with_the_coupling_eV": 6.3, "valence_top_at": "near k = (0, 0, 0.33)", "conduction_bottom_at": "Γ", "valence_spin_splitting_meV": 0, "valence_spin_splitting_coefficient_α_eV_Å": 0, "conduction_spin_splitting_meV": 0, "conduction_spin_splitting_coefficient_α_eV_Å": 0}, "structure": {"cell": {"a": 7.994, "b": 4.172, "c": 8.284}, "sites": [["Rb", "4c", 0.2406, 0.25, 0.0472], ["O", "4c", 0.4942, 0.25, 0.7977], ["H", "8d", 0.0325, 0.0621, 0.7647], ["F", "4c", 0.398, 0.25, 0.3595]], "relaxed_in": "r²SCAN", "starting_structure": "a calculated one from the Materials Project"}, "ground_state": {"method": "r²SCAN", "program": "dft", "energy_above_hull_meV_per_atom": 0, "magnetic_order": "none"}, "notes_on_the_results": {"notes": ["Without the coupling, neither edge is a threefold level that lies clear of the other bands, so no split-off energy is given."]}, "run_times": {"this_property": ["r²SCAN+SOC single point with band energies (20 atoms, 32 k-points, with a search for the band edges over many further k-points): 12 s on 16 vCPUs (AMD EPYC)."]}}